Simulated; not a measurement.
{"formula": "CdCr2Se4", "space_group": "Fd-3m", "property": "relaxed structure and ground state", "method": {"name": "r²SCAN", "program": "VASP 6.6.1", "in_general": "The crystal is relaxed with density functional theory in VASP, a plane-wave PAW code, using r²SCAN, a meta-GGA functional, with spin. DFT starts from a learned potential's guess (PET-MAD or PET-OMat) where that lies near the starting structure, and from the starting structure too where the guess goes far. A few collinear magnetic orders are tried wherever a moment survives, and the relaxation keeps the starting symmetry unless such an order lowers it. All this is at 0 K, for perfectly ordered crystals, without zero-point energy, spin–orbit coupling, a Hubbard U or long-range dispersion forces. VASP gives the energies, forces and stresses, and our own optimiser moves the atoms and the cell, with the stress corrected for the finite cutoff."}, "values": {"volume_Å3_per_atom": 22.53, "density_g_per_cm3": 5.6, "formation_energy_eV_per_atom": -0.845, "cohesive_energy_eV_per_atom": 3.44, "band_gap_eV": 0.9, "least_direct_gap_eV": 1.08, "magnetic_order": "ferromagnetic", "net_spin_moment_μB_per_formula_unit": 6.0, "largest_atomic_spin_moment_μB": 2.95}, "structure": {"origin_choice": 2, "cell": {"a": 10.806}, "sites": [["Cd", "8a", 0.125, 0.125, 0.125], ["Cr", "16d", 0.5, 0.5, 0.5], ["Se", "32e", 0.2645, 0.2645, 0.2645]], "relaxed_in": "r²SCAN", "starting_structure": "a measured one from the Crystallography Open Database", "before_relaxation": {"space_group": "Fd-3m", "origin_choice": 2, "cell": {"a": 10.74}, "sites": [["Cd", "8a", 0.125, 0.125, 0.125], ["Cr", "16d", 0.5, 0.5, 0.5], ["Se", "32e", 0.2644, 0.2644, 0.2644]]}}, "measured": ["Measured at an unlisted temperature: a = 10.740 Å (Raccah et al., Journal of Applied Physics, 1966; COD 9012053). The relaxed volume is 1.9% larger. In the measured cell, the relaxed fractional coordinates put every atom within 0.01 Å of its measured place."], "notes_on_the_results": {"notes": ["Relaxed CdCr₂Se₄: space group Fd-3m, 14 atoms in the primitive cell, 22.53 Å³ per atom, 5.60 g/cm³", "Neighbours: Cd has 4 Se at 2.61 Å [CdSe₄ tetrahedron]. Cr has 6 Se at 2.55 Å [CrSe₆ octahedron, angles 83 to 97°]. Se has 3 Cr at 2.55 Å and 1 Cd at 2.61 Å. The shortest Cr–Cr distance is 3.82 Å.", "Formation energy: −0.845 eV per atom, from hcp Cd (space group P6_3/mmc), antiferromagnetic bcc Cr (space group Im-3m) and trigonal Se (space group P3_121).", "Magnetism: ferromagnetic, with a net moment of 6.00 μB per formula unit (μ₀M = 0.443 T). The moments within atomic spheres, whose radii are about 0.4 of each atom's shortest bond and so grow with it, are Cr 2.95, Se −0.10 μB.", "This is the lowest state found from six collinear starts. On the structure relaxed from parallel spins, rougher runs with fewer k-points give the states these energies in meV per Cr, by the share of Cr–Cr pairs that are opposed: parallel, 0; 1/4 at 3.82 Å and half at 6.62 Å, +16.6; 1/3 at 3.82 Å and 2/3 at 6.62 Å, +21; 2/3 at 3.82 Å and 1/3 at 6.62 Å, +49. With each relaxed and with the full k-points, the best other state lies 16.6 meV per Cr higher. The list leaves out further states, from +58 up.", "Band gap (r²SCAN): 0.90 eV, indirect, from Γ to a point near k = (0.86, 0, 0). Both edges belong to the majority spin. The least direct gap within one spin is 1.08 eV, at Γ. Here k is in the reciprocal axes of the conventional cell."]}, "run_times": {"this_calculation": ["VASP, r²SCAN single point, 9 runs: from 1.9 min (14 atoms, 3×3×3 k-mesh, light settings) to 18 min (28 atoms, 16 k-points, spin-polarised, light settings) on 4 vCPUs, summing to 65 min.", "VASP, r²SCAN single point (28 atoms, 32 k-points, spin-polarised): 15 min on 16 vCPUs (AMD EPYC).", "The learned potential PET-OMat, finite-difference Hessian to precondition DFT's relaxation, 2 runs: 10 s (14 atoms) and 11 s (28 atoms) on 4 vCPUs (AMD EPYC).", "VASP, r²SCAN relaxation, 2 runs (spin-polarised, 3 steps): 4.7 min (14 atoms, 3×3×3 k-mesh) and 37 min (28 atoms, 32 k-points) on 16 vCPUs.", "VASP, r²SCAN single point with band energies (14 atoms, 4×4×4 k-mesh, bands at 44 k-points, spin-polarised): 12 min on 16 vCPUs (Intel Xeon).", "Together these used 23 vCPU-hours."]}}